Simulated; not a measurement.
{"formula": "Mg2Ru5GeSi2", "space_group": "P4/mbm", "property": "electric field gradients and quadrupole couplings", "method": {"name": "r²SCAN", "program": "dft", "known_error": "In our tests on 74 crystals, none a known magnet or with a U, 83 quadrupole couplings lay typically 10% from the measured ones, but small ones can be far off, and in four salts with nearly degenerate d orbitals Fe's Mössbauer splittings were mostly 1.6 to 3 times too large."}, "notes": ["The gradients are for atoms at rest. Vzz is the tensor's principal value of largest size. A coupling is the size of eQVzz/h, for the isotope's tabulated quadrupole moment Q (Stone, IAEA, INDC(NDS)-0833, 2021). A site's number counts its element's sites in the structure's order.", "The gradients are those of the magnetic state, whose order, uneven filling of the orbitals or slight distortion can give a site a gradient or an asymmetry that the structure's symmetry forbids. Where it makes a site's atoms differ, the largest is given. An NQR line leaves out the hyperfine field of that order, which would split it."], "caution": "Some of these results are doubtful; see the notes after them.", "structure": {"cell": {"a": 9.664, "c": 3.099}, "sites": [["Mg", "4g", 0.1689, 0.6689, 0], ["Ru", "2c", 0, 0.5, 0.5], ["Ru", "8j", 0.0732, 0.1957, 0.5], ["Ge", "2a", 0, 0, 0], ["Si", "4g", 0.3695, 0.8695, 0]], "relaxed_in": "r²SCAN", "starting_structure": "a calculated one from the Alexandria database"}, "values": {"sites": {"Mg": {"Vzz_1e21_V_per_m2": 0.98, "asymmetry": 0.87, "Vzz_axis": "at right angles to c", "isotope": "25Mg", "quadrupole_coupling_size_MHz": 4.72, "highest_NQR_line_MHz": 1.28}, "Ru1": {"Vzz_1e21_V_per_m2": 1.23, "asymmetry": 0.29, "isotope": "101Ru", "quadrupole_coupling_size_MHz": 13.6, "highest_NQR_line_MHz": 4.03}, "Ru2": {"Vzz_1e21_V_per_m2": 2.62, "asymmetry": 0.51, "isotope": "101Ru", "quadrupole_coupling_size_MHz": 29.2, "highest_NQR_line_MHz": 8.35}, "Ge": {"Vzz_1e21_V_per_m2": 6.97, "asymmetry": 0.0, "isotope": "73Ge", "quadrupole_coupling_size_MHz": 33.1, "highest_NQR_line_MHz": 5.51}, "Si": {"Vzz_1e21_V_per_m2": 0.35, "asymmetry": 0.26}}}, "ground_state": {"method": "r²SCAN", "program": "dft", "energy_above_hull_meV_per_atom": 53, "magnetic_order": "antiferromagnetic", "kind_of_order_is_decided_in_this_method": false}, "notes_on_the_results": {"notes": ["At Ru1, Ru2, Ge and Si, a coarser mesh of k-points may change the gradient by up to a quarter, or by 0.04 × 10²¹ V/m² where it is small.", "Where the asymmetry is near 1, Vzz's sign and axis say little.", "The remaining notes are on the crystal's structure and ground state.", "The magnetic order is undecided, since the lowest states are too close to rank with confidence. DFT often gives a metal weak moments that the real one lacks, so this one's may not be real."]}, "run_times": {"this_property": ["r²SCAN single point with electric field gradients, 2 runs (40 atoms, spin-polarised): 66 s (90 k-points) and 1.7 min (180 k-points) on 16 vCPUs (Intel Xeon)."]}}